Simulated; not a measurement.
{"series": "on β-Si₃N₄(0001) with 6.0 NH₂ and 6.0 NH per nm², at a grafted M–NH₂: BCl₃ binds at N–H and loses Cl as HCl", "what_changes": "the hydroxide or amide that is grafted beneath", "about": "These values are gathered from the members' own records, and the series may have further members that aren't given here. A pair of members is compared in the methods that have both. The methods disagree on it if two put it in opposite orders, each by more than any stated margin, and it's otherwise too close to tell if one is within that margin. Signs are counted likewise. A percentage is null where the mean size is within the margin. Agreement between methods doesn't show that they're right.", "quantities": [{"quantity": "the barrier from the lowest earlier minimum on the surface to the saddle, in eV", "methods_and_checks": [{"for": ["Al(NH₂)₂", "B(NH₂)₂"], "about": "Plane-wave PAW DFT on slabs in VASP 6.6.1, with no zero-point terms. A learned potential proposed the structures, r²SCAN+rVV10 converged them, and any other method is a single point on those. This sort of step missed our check against measurements. Against 4 measured apparent activation energies, of silanes with silica's OH and of water with Al–CH₃, with zero-point terms added, r²SCAN+rVV10 was off by 0.27 eV on average (31% of their mean size), and too low in 2. On the same structures the error was 0.26 eV (30%) in HSE06-D3(BJ), 0.28 eV (33%) in rev-vdW-DF2, 0.48 eV (56%) in RPBE. Of 5 differences over 0.3 eV between those cases, r²SCAN+rVV10 had the right sign in 3, and was off by 0.45 eV (55%) on average. One reference was measured in supercritical CO₂, and one is our slope through two measured rates. No barrier of a metal precursor, or on a nitride, was checked. As a rough test of energies, one molecule's ligand exchanges in r²SCAN+rVV10 released this share of a whole cycle's measured heat, which includes the film's condensation: 72% for Al₂O₃. These checks, and any counts of repeated searches, are from calculations in our DFT code, another code. On our DFT code's structures for 81 cases, VASP's barriers and energies differed from that code's by a mean 0.016 eV in r²SCAN+rVV10 (1.4% of their mean size), by 0.009 eV or less in HSE06-D3(BJ) and RPBE (under 1%), and by 0.031 eV in rev-vdW-DF2 (3%). In the 38 quickest of 64 cases that were repeated whole, r²SCAN+rVV10's values differed by a median 0.013 eV (1%). But three of those searches ended with another path or site, and had values up to fourfold, or 1.5 eV, apart. RPBE has no dispersion term, so can put a state that dispersion binds, as it does a large adsorbed molecule, far too high. The methods' agreement is therefore also counted without it."}, {"for": ["Ga(NH₂)₂", "Si(NH₂)₃", "Ta(NH₂)₄"], "about": "Plane-wave PAW DFT on slabs in VASP 6.6.1, with no zero-point terms. A learned potential proposed the structures, r²SCAN+rVV10 converged them, and any other method is a single point on those. This sort of step missed our check against measurements. Against 4 measured apparent activation energies, of silanes with silica's OH and of water with Al–CH₃, with zero-point terms added, r²SCAN+rVV10 was off by 0.27 eV on average (31% of their mean size), and too low in 2. On the same structures the error was 0.26 eV (30%) in HSE06-D3(BJ), 0.28 eV (33%) in rev-vdW-DF2, 0.48 eV (56%) in RPBE. Of 5 differences over 0.3 eV between those cases, r²SCAN+rVV10 had the right sign in 3, and was off by 0.45 eV (55%) on average. One reference was measured in supercritical CO₂, and one is our slope through two measured rates. No barrier of a metal precursor, or on a nitride, was checked. As a rough test of energies, one molecule's ligand exchanges in r²SCAN+rVV10 released this share of a whole cycle's measured heat, which includes the film's condensation: 72% for Al₂O₃. These checks, and any counts of repeated searches, are from calculations in our DFT code, another code. On our DFT code's structures for 81 cases, VASP's barriers and energies differed from that code's by a mean 0.016 eV in r²SCAN+rVV10 (1.4% of their mean size), by 0.009 eV or less in HSE06-D3(BJ) and RPBE (under 1%), and by 0.031 eV in rev-vdW-DF2 (3%). In the 38 quickest of 64 cases that were repeated whole, r²SCAN+rVV10's values differed by a median 0.013 eV (1%). But three of those searches ended with another path or site, and had values up to fourfold, or 1.5 eV, apart. RPBE has no dispersion term, so can put a state that dispersion binds, as it does a large adsorbed molecule, far too high. The methods' agreement is therefore also counted without it. A value “on a cluster” is a hybrid's on the slab, corrected to the named method on a cluster that is cut from it, and so isn't independent of that hybrid's."}], "members": [{"member": "Al(NH₂)₂", "note": "Its own record lists a doubt. Its largest rise ends at a product far above its lowest. In such a lowest product the bridging N usually keeps both its H atoms, and the graft can gain a further bond to the surface, which the value includes.", "r²SCAN+rVV10": 0.74, "HSE06-D3(BJ)": 0.8, "rev-vdW-DF2": 0.73, "RPBE": 0.84}, {"member": "B(NH₂)₂", "r²SCAN+rVV10": 0.31, "HSE06-D3(BJ)": 0.35, "rev-vdW-DF2": 0.31, "RPBE": 0.35}, {"member": "Ga(NH₂)₂", "r²SCAN+rVV10": 0.89, "HSE06-D3(BJ)": 0.97, "rev-vdW-DF2": 0.87, "RPBE": 0.9, "ωB97M-V on a cluster": 0.93}, {"member": "Si(NH₂)₃", "note": "Its own record lists a doubt. Its largest rise ends at a product far above its lowest.", "r²SCAN+rVV10": 0.96, "CCSD(T) on a cluster": 1.12, "HSE06-D3(BJ)": 1.04, "rev-vdW-DF2": 0.97, "RPBE": 0.91, "ωB97M-V on a cluster": 1.12}, {"member": "Ta(NH₂)₄", "r²SCAN+rVV10": 0.94, "HSE06-D3(BJ)": 1.0, "rev-vdW-DF2": 0.91, "RPBE": 0.95, "ωB97M-V on a cluster": 1.07}], "agreement": {"margin": 0.03, "all methods but RPBE and ωB97M-V on a cluster and CCSD(T) on a cluster": {"on_each_member's_sign": {"agree": 5, "disagree": 0}, "on_each_pair's_order": {"agree": 8, "disagree": 0, "too_close_to_tell": 2}}, "all methods": {"on_each_member's_sign": {"agree": 5, "disagree": 0}, "on_each_pair's_order": {"agree": 7, "disagree": 1, "too_close_to_tell": 2}}, "HSE06-D3(BJ) against r²SCAN+rVV10": {"on_each_member's_sign": {"agree": 5, "disagree": 0}, "on_each_pair's_order": {"agree": 8, "disagree": 0, "too_close_to_tell": 2}, "mean_difference": 0.064, "mean_absolute_difference_as_percent_of_the_mean_size": 8.3, "mean_absolute_difference_in_changes_between_members_as_percent_of_their_mean_size": 6.7}, "rev-vdW-DF2 against r²SCAN+rVV10": {"on_each_member's_sign": {"agree": 5, "disagree": 0}, "on_each_pair's_order": {"agree": 9, "disagree": 0, "too_close_to_tell": 1}, "mean_difference": -0.01, "mean_absolute_difference_as_percent_of_the_mean_size": 1.8, "mean_absolute_difference_in_changes_between_members_as_percent_of_their_mean_size": 6.7}, "RPBE against r²SCAN+rVV10": {"on_each_member's_sign": {"agree": 5, "disagree": 0}, "on_each_pair's_order": {"agree": 8, "disagree": 0, "too_close_to_tell": 2}, "mean_difference": 0.022, "mean_absolute_difference_as_percent_of_the_mean_size": 5.5, "mean_absolute_difference_in_changes_between_members_as_percent_of_their_mean_size": 22.0}, "ωB97M-V on a cluster against r²SCAN+rVV10": {"on_each_member's_sign": {"agree": 3, "disagree": 0}, "on_each_pair's_order": {"agree": 2, "disagree": 0, "too_close_to_tell": 1}, "mean_difference": 0.11, "mean_absolute_difference_as_percent_of_the_mean_size": 11.8, "mean_absolute_difference_in_changes_between_members_as_percent_of_their_mean_size": 171.4}}}, {"quantity": "the largest rise on the whole way from the reactants to the products, any desorption included, in eV", "methods_and_checks": [{"for": ["Al(NH₂)₂", "B(NH₂)₂"], "about": "Plane-wave PAW DFT on slabs in VASP 6.6.1, with no zero-point terms. A learned potential proposed the structures, r²SCAN+rVV10 converged them, and any other method is a single point on those. This sort of step missed our check against measurements. Against 4 measured apparent activation energies, of silanes with silica's OH and of water with Al–CH₃, with zero-point terms added, r²SCAN+rVV10 was off by 0.27 eV on average (31% of their mean size), and too low in 2. On the same structures the error was 0.26 eV (30%) in HSE06-D3(BJ), 0.28 eV (33%) in rev-vdW-DF2, 0.48 eV (56%) in RPBE. Of 5 differences over 0.3 eV between those cases, r²SCAN+rVV10 had the right sign in 3, and was off by 0.45 eV (55%) on average. One reference was measured in supercritical CO₂, and one is our slope through two measured rates. No barrier of a metal precursor, or on a nitride, was checked. As a rough test of energies, one molecule's ligand exchanges in r²SCAN+rVV10 released this share of a whole cycle's measured heat, which includes the film's condensation: 72% for Al₂O₃. These checks, and any counts of repeated searches, are from calculations in our DFT code, another code. On our DFT code's structures for 81 cases, VASP's barriers and energies differed from that code's by a mean 0.016 eV in r²SCAN+rVV10 (1.4% of their mean size), by 0.009 eV or less in HSE06-D3(BJ) and RPBE (under 1%), and by 0.031 eV in rev-vdW-DF2 (3%). In the 38 quickest of 64 cases that were repeated whole, r²SCAN+rVV10's values differed by a median 0.013 eV (1%). But three of those searches ended with another path or site, and had values up to fourfold, or 1.5 eV, apart. RPBE has no dispersion term, so can put a state that dispersion binds, as it does a large adsorbed molecule, far too high. The methods' agreement is therefore also counted without it."}, {"for": ["Ga(NH₂)₂", "Si(NH₂)₃", "Ta(NH₂)₄"], "about": "Plane-wave PAW DFT on slabs in VASP 6.6.1, with no zero-point terms. A learned potential proposed the structures, r²SCAN+rVV10 converged them, and any other method is a single point on those. This sort of step missed our check against measurements. Against 4 measured apparent activation energies, of silanes with silica's OH and of water with Al–CH₃, with zero-point terms added, r²SCAN+rVV10 was off by 0.27 eV on average (31% of their mean size), and too low in 2. On the same structures the error was 0.26 eV (30%) in HSE06-D3(BJ), 0.28 eV (33%) in rev-vdW-DF2, 0.48 eV (56%) in RPBE. Of 5 differences over 0.3 eV between those cases, r²SCAN+rVV10 had the right sign in 3, and was off by 0.45 eV (55%) on average. One reference was measured in supercritical CO₂, and one is our slope through two measured rates. No barrier of a metal precursor, or on a nitride, was checked. As a rough test of energies, one molecule's ligand exchanges in r²SCAN+rVV10 released this share of a whole cycle's measured heat, which includes the film's condensation: 72% for Al₂O₃. These checks, and any counts of repeated searches, are from calculations in our DFT code, another code. On our DFT code's structures for 81 cases, VASP's barriers and energies differed from that code's by a mean 0.016 eV in r²SCAN+rVV10 (1.4% of their mean size), by 0.009 eV or less in HSE06-D3(BJ) and RPBE (under 1%), and by 0.031 eV in rev-vdW-DF2 (3%). In the 38 quickest of 64 cases that were repeated whole, r²SCAN+rVV10's values differed by a median 0.013 eV (1%). But three of those searches ended with another path or site, and had values up to fourfold, or 1.5 eV, apart. RPBE has no dispersion term, so can put a state that dispersion binds, as it does a large adsorbed molecule, far too high. The methods' agreement is therefore also counted without it. A value “on a cluster” is a hybrid's on the slab, corrected to the named method on a cluster that is cut from it, and so isn't independent of that hybrid's."}], "members": [{"member": "Al(NH₂)₂", "note": "Its own record lists a doubt. Its largest rise ends at a product far above its lowest. In such a lowest product the bridging N usually keeps both its H atoms, and the graft can gain a further bond to the surface, which the value includes.", "r²SCAN+rVV10": 1.28, "HSE06-D3(BJ)": 1.33, "rev-vdW-DF2": 1.21, "RPBE": 0.84}, {"member": "B(NH₂)₂", "r²SCAN+rVV10": 0.9, "HSE06-D3(BJ)": 0.93, "rev-vdW-DF2": 0.84, "RPBE": 0.35}, {"member": "Ga(NH₂)₂", "r²SCAN+rVV10": 1.51, "HSE06-D3(BJ)": 1.58, "rev-vdW-DF2": 1.43, "RPBE": 0.9, "ωB97M-V on a cluster": 1.49}, {"member": "Si(NH₂)₃", "note": "Its own record lists a doubt. Its largest rise ends at a product far above its lowest.", "r²SCAN+rVV10": 1.16, "CCSD(T) on a cluster": 1.12, "HSE06-D3(BJ)": 1.18, "rev-vdW-DF2": 1.11, "RPBE": 0.91, "ωB97M-V on a cluster": 1.13}, {"member": "Ta(NH₂)₄", "r²SCAN+rVV10": 1.53, "HSE06-D3(BJ)": 1.57, "rev-vdW-DF2": 1.44, "RPBE": 0.95, "ωB97M-V on a cluster": 1.53}], "agreement": {"margin": 0.03, "all methods but RPBE and ωB97M-V on a cluster and CCSD(T) on a cluster": {"on_each_member's_sign": {"agree": 5, "disagree": 0}, "on_each_pair's_order": {"agree": 9, "disagree": 0, "too_close_to_tell": 1}}, "all methods": {"on_each_member's_sign": {"agree": 5, "disagree": 0}, "on_each_pair's_order": {"agree": 7, "disagree": 1, "too_close_to_tell": 2}}, "HSE06-D3(BJ) against r²SCAN+rVV10": {"on_each_member's_sign": {"agree": 5, "disagree": 0}, "on_each_pair's_order": {"agree": 9, "disagree": 0, "too_close_to_tell": 1}, "mean_difference": 0.042, "mean_absolute_difference_as_percent_of_the_mean_size": 3.3, "mean_absolute_difference_in_changes_between_members_as_percent_of_their_mean_size": 7.5}, "rev-vdW-DF2 against r²SCAN+rVV10": {"on_each_member's_sign": {"agree": 5, "disagree": 0}, "on_each_pair's_order": {"agree": 9, "disagree": 0, "too_close_to_tell": 1}, "mean_difference": -0.07, "mean_absolute_difference_as_percent_of_the_mean_size": 5.5, "mean_absolute_difference_in_changes_between_members_as_percent_of_their_mean_size": 6.2}, "RPBE against r²SCAN+rVV10": {"on_each_member's_sign": {"agree": 5, "disagree": 0}, "on_each_pair's_order": {"agree": 7, "disagree": 1, "too_close_to_tell": 2}, "mean_difference": -0.486, "mean_absolute_difference_as_percent_of_the_mean_size": 38.1, "mean_absolute_difference_in_changes_between_members_as_percent_of_their_mean_size": 53.4}, "ωB97M-V on a cluster against r²SCAN+rVV10": {"on_each_member's_sign": {"agree": 3, "disagree": 0}, "on_each_pair's_order": {"agree": 2, "disagree": 0, "too_close_to_tell": 1}, "mean_difference": -0.0167, "mean_absolute_difference_as_percent_of_the_mean_size": 1.2, "mean_absolute_difference_in_changes_between_members_as_percent_of_their_mean_size": 8.1}}}, {"quantity": "the saddle's energy from the gas, in eV", "methods_and_checks": [{"for": ["Al(NH₂)₂", "B(NH₂)₂"], "about": "Plane-wave PAW DFT on slabs in VASP 6.6.1, with no zero-point terms. A learned potential proposed the structures, r²SCAN+rVV10 converged them, and any other method is a single point on those. This sort of step missed our check against measurements. Against 4 measured apparent activation energies, of silanes with silica's OH and of water with Al–CH₃, with zero-point terms added, r²SCAN+rVV10 was off by 0.27 eV on average (31% of their mean size), and too low in 2. On the same structures the error was 0.26 eV (30%) in HSE06-D3(BJ), 0.28 eV (33%) in rev-vdW-DF2, 0.48 eV (56%) in RPBE. Of 5 differences over 0.3 eV between those cases, r²SCAN+rVV10 had the right sign in 3, and was off by 0.45 eV (55%) on average. One reference was measured in supercritical CO₂, and one is our slope through two measured rates. No barrier of a metal precursor, or on a nitride, was checked. As a rough test of energies, one molecule's ligand exchanges in r²SCAN+rVV10 released this share of a whole cycle's measured heat, which includes the film's condensation: 72% for Al₂O₃. These checks, and any counts of repeated searches, are from calculations in our DFT code, another code. On our DFT code's structures for 81 cases, VASP's barriers and energies differed from that code's by a mean 0.016 eV in r²SCAN+rVV10 (1.4% of their mean size), by 0.009 eV or less in HSE06-D3(BJ) and RPBE (under 1%), and by 0.031 eV in rev-vdW-DF2 (3%). In the 38 quickest of 64 cases that were repeated whole, r²SCAN+rVV10's values differed by a median 0.013 eV (1%). But three of those searches ended with another path or site, and had values up to fourfold, or 1.5 eV, apart. RPBE has no dispersion term, so can put a state that dispersion binds, as it does a large adsorbed molecule, far too high. The methods' agreement is therefore also counted without it."}, {"for": ["Ga(NH₂)₂", "Si(NH₂)₃", "Ta(NH₂)₄"], "about": "Plane-wave PAW DFT on slabs in VASP 6.6.1, with no zero-point terms. A learned potential proposed the structures, r²SCAN+rVV10 converged them, and any other method is a single point on those. This sort of step missed our check against measurements. Against 4 measured apparent activation energies, of silanes with silica's OH and of water with Al–CH₃, with zero-point terms added, r²SCAN+rVV10 was off by 0.27 eV on average (31% of their mean size), and too low in 2. On the same structures the error was 0.26 eV (30%) in HSE06-D3(BJ), 0.28 eV (33%) in rev-vdW-DF2, 0.48 eV (56%) in RPBE. Of 5 differences over 0.3 eV between those cases, r²SCAN+rVV10 had the right sign in 3, and was off by 0.45 eV (55%) on average. One reference was measured in supercritical CO₂, and one is our slope through two measured rates. No barrier of a metal precursor, or on a nitride, was checked. As a rough test of energies, one molecule's ligand exchanges in r²SCAN+rVV10 released this share of a whole cycle's measured heat, which includes the film's condensation: 72% for Al₂O₃. These checks, and any counts of repeated searches, are from calculations in our DFT code, another code. On our DFT code's structures for 81 cases, VASP's barriers and energies differed from that code's by a mean 0.016 eV in r²SCAN+rVV10 (1.4% of their mean size), by 0.009 eV or less in HSE06-D3(BJ) and RPBE (under 1%), and by 0.031 eV in rev-vdW-DF2 (3%). In the 38 quickest of 64 cases that were repeated whole, r²SCAN+rVV10's values differed by a median 0.013 eV (1%). But three of those searches ended with another path or site, and had values up to fourfold, or 1.5 eV, apart. RPBE has no dispersion term, so can put a state that dispersion binds, as it does a large adsorbed molecule, far too high. The methods' agreement is therefore also counted without it. A value “on a cluster” is a hybrid's on the slab, corrected to the named method on a cluster that is cut from it, and so isn't independent of that hybrid's."}], "members": [{"member": "Al(NH₂)₂", "note": "Its own record lists a doubt. Its largest rise ends at a product far above its lowest. In such a lowest product the bridging N usually keeps both its H atoms, and the graft can gain a further bond to the surface, which the value includes.", "r²SCAN+rVV10": -1.37, "HSE06-D3(BJ)": -1.44, "rev-vdW-DF2": -1.28, "RPBE": -0.37}, {"member": "B(NH₂)₂", "r²SCAN+rVV10": -1.26, "HSE06-D3(BJ)": -1.3, "rev-vdW-DF2": -1.19, "RPBE": -0.35}, {"member": "Ga(NH₂)₂", "r²SCAN+rVV10": -1.33, "HSE06-D3(BJ)": -1.36, "rev-vdW-DF2": -1.23, "RPBE": -0.37, "ωB97M-V on a cluster": -1.35}, {"member": "Si(NH₂)₃", "note": "Its own record lists a doubt. Its largest rise ends at a product far above its lowest.", "r²SCAN+rVV10": -0.81, "CCSD(T) on a cluster": -0.7, "HSE06-D3(BJ)": -0.82, "rev-vdW-DF2": -0.73, "RPBE": 0.2, "ωB97M-V on a cluster": -0.72}, {"member": "Ta(NH₂)₄", "r²SCAN+rVV10": -1.2, "HSE06-D3(BJ)": -1.23, "rev-vdW-DF2": -1.09, "RPBE": -0.1, "ωB97M-V on a cluster": -1.13}], "agreement": {"margin": 0.03, "all methods but RPBE and ωB97M-V on a cluster and CCSD(T) on a cluster": {"on_each_member's_sign": {"agree": 5, "disagree": 0}, "on_each_pair's_order": {"agree": 10, "disagree": 0}}, "all methods": {"on_each_member's_sign": {"agree": 4, "disagree": 1}, "on_each_pair's_order": {"agree": 7, "disagree": 0, "too_close_to_tell": 3}}, "HSE06-D3(BJ) against r²SCAN+rVV10": {"on_each_member's_sign": {"agree": 5, "disagree": 0}, "on_each_pair's_order": {"agree": 10, "disagree": 0}, "mean_difference": -0.036, "mean_absolute_difference_as_percent_of_the_mean_size": 3.0, "mean_absolute_difference_in_changes_between_members_as_percent_of_their_mean_size": 10.4}, "rev-vdW-DF2 against r²SCAN+rVV10": {"on_each_member's_sign": {"agree": 5, "disagree": 0}, "on_each_pair's_order": {"agree": 10, "disagree": 0}, "mean_difference": 0.09, "mean_absolute_difference_as_percent_of_the_mean_size": 7.5, "mean_absolute_difference_in_changes_between_members_as_percent_of_their_mean_size": 8.0}, "RPBE against r²SCAN+rVV10": {"on_each_member's_sign": {"agree": 4, "disagree": 1}, "on_each_pair's_order": {"agree": 7, "disagree": 0, "too_close_to_tell": 3}, "mean_difference": 0.996, "mean_absolute_difference_as_percent_of_the_mean_size": 83.4, "mean_absolute_difference_in_changes_between_members_as_percent_of_their_mean_size": 34.4}, "ωB97M-V on a cluster against r²SCAN+rVV10": {"on_each_member's_sign": {"agree": 3, "disagree": 0}, "on_each_pair's_order": {"agree": 3, "disagree": 0}, "mean_difference": 0.0467, "mean_absolute_difference_as_percent_of_the_mean_size": 5.4, "mean_absolute_difference_in_changes_between_members_as_percent_of_their_mean_size": 21.2}}}, {"quantity": "the adsorption energy, in eV", "methods_and_checks": [{"for": ["Al(NH₂)₂", "B(NH₂)₂"], "about": "Plane-wave PAW DFT on slabs in VASP 6.6.1, with no zero-point terms. A learned potential proposed the structures, r²SCAN+rVV10 converged them, and any other method is a single point on those. This sort of step missed our check against measurements. Against 4 measured apparent activation energies, of silanes with silica's OH and of water with Al–CH₃, with zero-point terms added, r²SCAN+rVV10 was off by 0.27 eV on average (31% of their mean size), and too low in 2. On the same structures the error was 0.26 eV (30%) in HSE06-D3(BJ), 0.28 eV (33%) in rev-vdW-DF2, 0.48 eV (56%) in RPBE. Of 5 differences over 0.3 eV between those cases, r²SCAN+rVV10 had the right sign in 3, and was off by 0.45 eV (55%) on average. One reference was measured in supercritical CO₂, and one is our slope through two measured rates. No barrier of a metal precursor, or on a nitride, was checked. As a rough test of energies, one molecule's ligand exchanges in r²SCAN+rVV10 released this share of a whole cycle's measured heat, which includes the film's condensation: 72% for Al₂O₃. These checks, and any counts of repeated searches, are from calculations in our DFT code, another code. On our DFT code's structures for 81 cases, VASP's barriers and energies differed from that code's by a mean 0.016 eV in r²SCAN+rVV10 (1.4% of their mean size), by 0.009 eV or less in HSE06-D3(BJ) and RPBE (under 1%), and by 0.031 eV in rev-vdW-DF2 (3%). In the 38 quickest of 64 cases that were repeated whole, r²SCAN+rVV10's values differed by a median 0.013 eV (1%). But three of those searches ended with another path or site, and had values up to fourfold, or 1.5 eV, apart. RPBE has no dispersion term, so can put a state that dispersion binds, as it does a large adsorbed molecule, far too high. The methods' agreement is therefore also counted without it."}, {"for": ["Ga(NH₂)₂", "Si(NH₂)₃", "Ta(NH₂)₄"], "about": "Plane-wave PAW DFT on slabs in VASP 6.6.1, with no zero-point terms. A learned potential proposed the structures, r²SCAN+rVV10 converged them, and any other method is a single point on those. This sort of step missed our check against measurements. Against 4 measured apparent activation energies, of silanes with silica's OH and of water with Al–CH₃, with zero-point terms added, r²SCAN+rVV10 was off by 0.27 eV on average (31% of their mean size), and too low in 2. On the same structures the error was 0.26 eV (30%) in HSE06-D3(BJ), 0.28 eV (33%) in rev-vdW-DF2, 0.48 eV (56%) in RPBE. Of 5 differences over 0.3 eV between those cases, r²SCAN+rVV10 had the right sign in 3, and was off by 0.45 eV (55%) on average. One reference was measured in supercritical CO₂, and one is our slope through two measured rates. No barrier of a metal precursor, or on a nitride, was checked. As a rough test of energies, one molecule's ligand exchanges in r²SCAN+rVV10 released this share of a whole cycle's measured heat, which includes the film's condensation: 72% for Al₂O₃. These checks, and any counts of repeated searches, are from calculations in our DFT code, another code. On our DFT code's structures for 81 cases, VASP's barriers and energies differed from that code's by a mean 0.016 eV in r²SCAN+rVV10 (1.4% of their mean size), by 0.009 eV or less in HSE06-D3(BJ) and RPBE (under 1%), and by 0.031 eV in rev-vdW-DF2 (3%). In the 38 quickest of 64 cases that were repeated whole, r²SCAN+rVV10's values differed by a median 0.013 eV (1%). But three of those searches ended with another path or site, and had values up to fourfold, or 1.5 eV, apart. RPBE has no dispersion term, so can put a state that dispersion binds, as it does a large adsorbed molecule, far too high. The methods' agreement is therefore also counted without it. A value “on a cluster” is a hybrid's on the slab, corrected to the named method on a cluster that is cut from it, and so isn't independent of that hybrid's."}], "members": [{"member": "Al(NH₂)₂", "note": "Its own record lists a doubt. Its largest rise ends at a product far above its lowest. In such a lowest product the bridging N usually keeps both its H atoms, and the graft can gain a further bond to the surface, which the value includes.", "r²SCAN+rVV10": -2.12, "HSE06-D3(BJ)": -2.24, "rev-vdW-DF2": -2.01, "RPBE": -1.2}, {"member": "B(NH₂)₂", "r²SCAN+rVV10": -1.58, "HSE06-D3(BJ)": -1.66, "rev-vdW-DF2": -1.5, "RPBE": -0.7}, {"member": "Ga(NH₂)₂", "r²SCAN+rVV10": -2.22, "HSE06-D3(BJ)": -2.33, "rev-vdW-DF2": -2.1, "RPBE": -1.27, "ωB97M-V on a cluster": -2.28}, {"member": "Si(NH₂)₃", "note": "Its own record lists a doubt. Its largest rise ends at a product far above its lowest.", "r²SCAN+rVV10": -1.78, "CCSD(T) on a cluster": -1.82, "HSE06-D3(BJ)": -1.86, "rev-vdW-DF2": -1.7, "RPBE": -0.71, "ωB97M-V on a cluster": -1.84}, {"member": "Ta(NH₂)₄", "r²SCAN+rVV10": -2.14, "HSE06-D3(BJ)": -2.23, "rev-vdW-DF2": -2.0, "RPBE": -1.05, "ωB97M-V on a cluster": -2.2}], "agreement": {"margin": 0.03, "all methods but RPBE and ωB97M-V on a cluster and CCSD(T) on a cluster": {"on_each_member's_sign": {"agree": 5, "disagree": 0}, "on_each_pair's_order": {"agree": 9, "disagree": 0, "too_close_to_tell": 1}}, "all methods": {"on_each_member's_sign": {"agree": 5, "disagree": 0}, "on_each_pair's_order": {"agree": 8, "disagree": 0, "too_close_to_tell": 2}}, "HSE06-D3(BJ) against r²SCAN+rVV10": {"on_each_member's_sign": {"agree": 5, "disagree": 0}, "on_each_pair's_order": {"agree": 9, "disagree": 0, "too_close_to_tell": 1}, "mean_difference": -0.096, "mean_absolute_difference_as_percent_of_the_mean_size": 4.9, "mean_absolute_difference_in_changes_between_members_as_percent_of_their_mean_size": 6.7}, "rev-vdW-DF2 against r²SCAN+rVV10": {"on_each_member's_sign": {"agree": 5, "disagree": 0}, "on_each_pair's_order": {"agree": 9, "disagree": 0, "too_close_to_tell": 1}, "mean_difference": 0.106, "mean_absolute_difference_as_percent_of_the_mean_size": 5.4, "mean_absolute_difference_in_changes_between_members_as_percent_of_their_mean_size": 9.8}, "RPBE against r²SCAN+rVV10": {"on_each_member's_sign": {"agree": 5, "disagree": 0}, "on_each_pair's_order": {"agree": 8, "disagree": 0, "too_close_to_tell": 2}, "mean_difference": 0.982, "mean_absolute_difference_as_percent_of_the_mean_size": 49.9, "mean_absolute_difference_in_changes_between_members_as_percent_of_their_mean_size": 34.8}, "ωB97M-V on a cluster against r²SCAN+rVV10": {"on_each_member's_sign": {"agree": 3, "disagree": 0}, "on_each_pair's_order": {"agree": 3, "disagree": 0}, "mean_difference": -0.06, "mean_absolute_difference_as_percent_of_the_mean_size": 2.9, "mean_absolute_difference_in_changes_between_members_as_percent_of_their_mean_size": 0.0}}}, {"quantity": "the reaction energy, in eV", "methods_and_checks": [{"for": ["Al(NH₂)₂", "B(NH₂)₂"], "about": "Plane-wave PAW DFT on slabs in VASP 6.6.1, with no zero-point terms. A learned potential proposed the structures, r²SCAN+rVV10 converged them, and any other method is a single point on those. This sort of step missed our check against measurements. Against 4 measured apparent activation energies, of silanes with silica's OH and of water with Al–CH₃, with zero-point terms added, r²SCAN+rVV10 was off by 0.27 eV on average (31% of their mean size), and too low in 2. On the same structures the error was 0.26 eV (30%) in HSE06-D3(BJ), 0.28 eV (33%) in rev-vdW-DF2, 0.48 eV (56%) in RPBE. Of 5 differences over 0.3 eV between those cases, r²SCAN+rVV10 had the right sign in 3, and was off by 0.45 eV (55%) on average. One reference was measured in supercritical CO₂, and one is our slope through two measured rates. No barrier of a metal precursor, or on a nitride, was checked. As a rough test of energies, one molecule's ligand exchanges in r²SCAN+rVV10 released this share of a whole cycle's measured heat, which includes the film's condensation: 72% for Al₂O₃. These checks, and any counts of repeated searches, are from calculations in our DFT code, another code. On our DFT code's structures for 81 cases, VASP's barriers and energies differed from that code's by a mean 0.016 eV in r²SCAN+rVV10 (1.4% of their mean size), by 0.009 eV or less in HSE06-D3(BJ) and RPBE (under 1%), and by 0.031 eV in rev-vdW-DF2 (3%). In the 38 quickest of 64 cases that were repeated whole, r²SCAN+rVV10's values differed by a median 0.013 eV (1%). But three of those searches ended with another path or site, and had values up to fourfold, or 1.5 eV, apart. RPBE has no dispersion term, so can put a state that dispersion binds, as it does a large adsorbed molecule, far too high. The methods' agreement is therefore also counted without it."}, {"for": ["Ga(NH₂)₂", "Si(NH₂)₃", "Ta(NH₂)₄"], "about": "Plane-wave PAW DFT on slabs in VASP 6.6.1, with no zero-point terms. A learned potential proposed the structures, r²SCAN+rVV10 converged them, and any other method is a single point on those. This sort of step missed our check against measurements. Against 4 measured apparent activation energies, of silanes with silica's OH and of water with Al–CH₃, with zero-point terms added, r²SCAN+rVV10 was off by 0.27 eV on average (31% of their mean size), and too low in 2. On the same structures the error was 0.26 eV (30%) in HSE06-D3(BJ), 0.28 eV (33%) in rev-vdW-DF2, 0.48 eV (56%) in RPBE. Of 5 differences over 0.3 eV between those cases, r²SCAN+rVV10 had the right sign in 3, and was off by 0.45 eV (55%) on average. One reference was measured in supercritical CO₂, and one is our slope through two measured rates. No barrier of a metal precursor, or on a nitride, was checked. As a rough test of energies, one molecule's ligand exchanges in r²SCAN+rVV10 released this share of a whole cycle's measured heat, which includes the film's condensation: 72% for Al₂O₃. These checks, and any counts of repeated searches, are from calculations in our DFT code, another code. On our DFT code's structures for 81 cases, VASP's barriers and energies differed from that code's by a mean 0.016 eV in r²SCAN+rVV10 (1.4% of their mean size), by 0.009 eV or less in HSE06-D3(BJ) and RPBE (under 1%), and by 0.031 eV in rev-vdW-DF2 (3%). In the 38 quickest of 64 cases that were repeated whole, r²SCAN+rVV10's values differed by a median 0.013 eV (1%). But three of those searches ended with another path or site, and had values up to fourfold, or 1.5 eV, apart. RPBE has no dispersion term, so can put a state that dispersion binds, as it does a large adsorbed molecule, far too high. The methods' agreement is therefore also counted without it. A value “on a cluster” is a hybrid's on the slab, corrected to the named method on a cluster that is cut from it, and so isn't independent of that hybrid's."}], "members": [{"member": "Al(NH₂)₂", "note": "Its own record lists a doubt. Its largest rise ends at a product far above its lowest. In such a lowest product the bridging N usually keeps both its H atoms, and the graft can gain a further bond to the surface, which the value includes.", "r²SCAN+rVV10": -1.55, "HSE06-D3(BJ)": -1.75, "rev-vdW-DF2": -1.49, "RPBE": -1.16}, {"member": "B(NH₂)₂", "note": "In RPBE another of its products lies lower.", "r²SCAN+rVV10": -0.86, "HSE06-D3(BJ)": -0.96, "rev-vdW-DF2": -0.81, "RPBE": -0.02}, {"member": "Ga(NH₂)₂", "r²SCAN+rVV10": -0.93, "HSE06-D3(BJ)": -0.96, "rev-vdW-DF2": -0.88, "RPBE": -0.65}, {"member": "Si(NH₂)₃", "note": "Its own record lists a doubt. Its largest rise ends at a product far above its lowest.", "r²SCAN+rVV10": -1.12, "HSE06-D3(BJ)": -1.26, "rev-vdW-DF2": -1.09, "RPBE": -0.36}, {"member": "Ta(NH₂)₄", "r²SCAN+rVV10": -0.83, "HSE06-D3(BJ)": -0.88, "rev-vdW-DF2": -0.76, "RPBE": -0.38}], "agreement": {"margin": 0.03, "all methods but RPBE": {"on_each_member's_sign": {"agree": 5, "disagree": 0}, "on_each_pair's_order": {"agree": 8, "disagree": 0, "too_close_to_tell": 2}}, "all methods": {"on_each_member's_sign": {"agree": 4, "disagree": 0, "too_close_to_tell": 1}, "on_each_pair's_order": {"agree": 6, "disagree": 2, "too_close_to_tell": 2}}, "HSE06-D3(BJ) against r²SCAN+rVV10": {"on_each_member's_sign": {"agree": 5, "disagree": 0}, "on_each_pair's_order": {"agree": 8, "disagree": 0, "too_close_to_tell": 2}, "mean_difference": -0.104, "mean_absolute_difference_as_percent_of_the_mean_size": 9.8, "mean_absolute_difference_in_changes_between_members_as_percent_of_their_mean_size": 25.3}, "rev-vdW-DF2 against r²SCAN+rVV10": {"on_each_member's_sign": {"agree": 5, "disagree": 0}, "on_each_pair's_order": {"agree": 9, "disagree": 0, "too_close_to_tell": 1}, "mean_difference": 0.052, "mean_absolute_difference_as_percent_of_the_mean_size": 4.9, "mean_absolute_difference_in_changes_between_members_as_percent_of_their_mean_size": 5.3}, "RPBE against r²SCAN+rVV10": {"on_each_member's_sign": {"agree": 4, "disagree": 0, "too_close_to_tell": 1}, "on_each_pair's_order": {"agree": 7, "disagree": 1, "too_close_to_tell": 2}, "mean_difference": 0.544, "mean_absolute_difference_as_percent_of_the_mean_size": 51.4, "mean_absolute_difference_in_changes_between_members_as_percent_of_their_mean_size": 87.6}}}]}